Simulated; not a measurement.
{"formula": "Sc2Ag3Sn3", "space_group": "Pmmm", "property": "relaxed structure and formation energy", "method": {"name": "r²SCAN", "program": "dft", "known_error": "On alloys and other crystals with few anions or none in our tests, it missed measured formation enthalpies by 0.05 eV per atom and volumes by 1.5% on average. Its competing phases and elements may have used any of our builds. Put on one zero, their energies agreed within 0.13 meV per atom in nine of ten, but about one magnetic run in fifty ended in another state."}, "notes": ["A learned potential took the relaxation's first steps, and DFT finished it. No distortion of lower symmetry was looked for, except any that an order of spins or orbitals brings, so the crystal may be unstable against one.", "The values with spin–orbit coupling rest on a further run, with no atom moved. All the others leave it out.", "The hull is built from a list of measured and predicted phases of these elements, in the same method. Most of those were relaxed by a learned potential and then loosely by DFT, which in a few left the potential's cell as it was.", "In our tests the cohesive energies of 22 transition metals missed by 0.4 eV per atom on average, and a compound carries its elements' errors in proportion.", "The states at the Fermi level are averaged over about 0.1 eV.", "A label such as Ag1 counts that element's sites, in the structure's order.", "The formation energy is relative to hcp Sc (ferromagnetic in r²SCAN, unlike the real metal; the moments lower that metal by about 40 meV per Sc atom), fcc Ag and grey Sn.", "Our list of phases has no other structure of this formula, so none was compared.", "r²SCAN puts grey tin, the reference for Sn, about 0.1 eV per atom too far below white tin, the metal (against the real difference in Mehl et al., arXiv:2010.07168). So a metal's formation energy can be about 0.1 eV too high for each Sn atom, as our fit to measured intermetallics also finds, with a wide scatter. That changes its energy above the hull only where elemental Sn is a competing phase."], "values": {"formation_energy_eV_per_atom": -0.318, "energy_above_hull_meV_per_atom": 57, "cohesive_energy_eV_per_atom": 3.62, "band_gap_eV": 0.0, "states_at_fermi_level_per_eV_per_atom": 0.33, "unenhanced_sommerfeld_coefficient_mJ_per_K2_per_mol_of_atoms": 0.78, "density_g_per_cm3": 7.73, "volume_Å3_per_atom": 20.68, "magnetic_order": "none", "formation_energy_with_spin_orbit_eV_per_atom": -0.317, "band_gap_with_spin_orbit_eV": 0.0, "states_at_fermi_level_with_spin_orbit_per_eV_per_atom": 0.34, "dimensions_of_bonding": 3, "is_polar": false, "nearest_neighbours_Å": {"Ag–Ag": 2.93, "Sc–Sn": 3.0, "Ag–Sn": 3.01}, "neighbours": {"Sc": "6 Sn (2 at 3.00, 2 at 3.03 and 2 at 3.07 Å) and 6 Ag (2 at 3.10 and 4 at 3.16 Å) [cuboctahedron]", "Ag1": "4 Ag at 2.93 Å, 4 Sc at 3.10 Å and 4 Sn at 3.15 Å [cuboctahedron]", "Ag2": "2 Ag at 2.93 Å, 6 Sn (2 at 3.01, 2 at 3.09 and 2 at 3.17 Å) and 4 Sc at 3.16 Å [cuboctahedron]", "Sn1": "8 Ag (4 at 3.01 and 4 at 3.15 Å) and 4 Sc at 3.03 Å [cuboctahedron]", "Sn2": "4 Sc at 3.00 Å, 4 Sn at 3.15 Å and 4 Ag at 3.17 Å [cuboctahedron]", "Sn3": "4 Sc at 3.07 Å, 4 Ag at 3.09 Å and 4 Sn at 3.15 Å [cuboctahedron]"}, "lowest_mixture_of_other_formulas": [{"formula": "ScAgSn", "space_group": "P6_3mc", "share_of_atoms": 0.75, "formation_energy_eV_per_atom": -0.499, "structure_is_by_analogy": true}, {"formula": "Ag", "share_of_atoms": 0.125}, {"formula": "Sn", "share_of_atoms": 0.125}], "energy_above_that_mixture_meV_per_atom": 57}, "structure": {"cell": {"a": 4.356, "b": 4.563, "c": 8.323}, "sites": [["Sc", "2q", 0, 0, 0.2528], ["Ag", "1e", 0, 0.5, 0], ["Ag", "2t", 0.5, 0.5, 0.2362], ["Sn", "1b", 0.5, 0, 0], ["Sn", "1d", 0.5, 0, 0.5], ["Sn", "1g", 0, 0.5, 0.5]], "relaxed_in": "r²SCAN", "before_relaxation": {"source": "a calculated one from the Alexandria database", "space_group": "Pmmm", "cell": {"a": 4.402, "b": 4.599, "c": 8.322}, "sites": [["Sc", "2q", 0, 0, 0.2523], ["Ag", "1e", 0, 0.5, 0], ["Ag", "2t", 0.5, 0.5, 0.2379], ["Sn", "1b", 0.5, 0, 0], ["Sn", "1d", 0.5, 0, 0.5], ["Sn", "1g", 0, 0.5, 0.5]]}}, "notes_on_the_results": {"notes": ["The ScAgSn in the mixture lies 9 meV per atom below a measured form, which is in space group Ima2 (COD 4307155).", "The relaxed crystal is itself among the listed phases, one from Alexandria.", "No lower state came from starting with parallel or opposed spins."]}, "run_times": {"relaxation_and_ground_state": ["The learned potential PET-MAD, first guess at the structure, which DFT may not use (8 atoms): 10 s on 4 vCPUs (Intel Xeon).", "r²SCAN single point, 10 runs (8 atoms): from 6 s (72 k-points, spin-polarised) to 17 s (192 k-points, spin-polarised, light settings) on 4 vCPUs (AMD EPYC), summing to 1.9 min.", "r²SCAN single point, 4 runs (16 atoms, spin-polarised, light settings): from 12 s (128 k-points) to 13 s (112 k-points) on 16 vCPUs, summing to 51 s.", "r²SCAN relaxation, 2 runs (8 atoms, 4 steps): 9 s (216 k-points) and 15 s (540 k-points) on 16 vCPUs (AMD EPYC).", "r²SCAN single point with band energies (8 atoms, 280 k-points, bands at 250 k-points): 9 s on 16 vCPUs (AMD EPYC).", "r²SCAN single point with density of states (8 atoms, 120 k-points, 960-point k-mesh for the density of states): 12 s on 4 vCPUs (AMD EPYC).", "r²SCAN+SOC single point with density of states (8 atoms, 120 k-points, 960-point k-mesh for the density of states): 22 s on 16 vCPUs (AMD EPYC).", "Together these used 37 vCPU-minutes."]}}